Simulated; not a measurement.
{"formula": "NaTlSn2I6", "space_group": "R3", "property": "orbital make-up of the electronic states", "method": {"name": "r²SCAN+rVV10, with Löwdin's projections of the states", "program": "our DFT code", "known_error": "In our tests on 61 crystals, our DFT code and VASP agreed within 0.05 eV on a centre and 1 point on a share nine times in ten, but another choice of orbitals often changes a share by 10 to 60% of itself, and typically moves a centre by 0.1 eV, or by 0.3 for an early metal's d and 0.7 for a metal's p."}, "notes": ["Our DFT code projects the states on free atoms' orbitals, made orthogonal by Löwdin's method, and our own script averages over energy, so counts and shares are approximate.", "A shell's centre is the mean energy of the middle 80% of its filled states, over all its element's atoms, and its marks are the means around their 10% and 90% points. Its count includes its share of the bonds, so a formally empty shell has one too.", "Energies are from the valence-band top, and states are counted down to −17 eV. A shell may have gaps between its marks, so its centre is a mean and needn't be a level. Weight in a distant band can pull a mark far out, and the centre too.", "The shares of the highest filled and the lowest empty state are means over any states that are degenerate with them. Those within 0.3 eV can differ, since a flatter band nearby can outweigh that state.", "The rest of the states lies in shells that aren't named, such as most elements' outer s, or in no orbital, as between the atoms. Most metals' empty p shells aren't projected on, so their neighbours' counts and shares take in part of that weight.", "These states are calculated without spin–orbit coupling, which would split I 5p, Sn 5p and Tl 6p.", "The remaining notes are on the crystal's structure and ground state.", "Without spin–orbit coupling, the gap in r²SCAN+rVV10 of a halide of Tl or Pb is typically about 10% too narrow.", "With spin–orbit coupling a gap in r²SCAN+rVV10 is usually too narrow, so it needn't be nearer the real one than the gap without."], "values": {"filled_shells": {"Tl 6s": {"electrons_per_atom": 2.0, "centre_eV": -4.84, "lower_mark_eV": -5.7, "upper_mark_eV": -1.3}, "Tl 6p": {"electrons_per_atom": 0.9, "centre_eV": null, "lower_mark_eV": null, "upper_mark_eV": -2.0}, "Sn 5s": {"electrons_per_atom": 1.9, "centre_eV": -6.1, "lower_mark_eV": -8.7, "upper_mark_eV": -1.0}, "Sn 5p": {"electrons_per_atom": 1.7, "centre_eV": null, "lower_mark_eV": null, "upper_mark_eV": -2.3}, "I 5p": {"electrons_per_atom": 5.3, "centre_eV": -2.52, "lower_mark_eV": -4.3, "upper_mark_eV": -1.4}}, "shares_within_0.3_eV_of_the_valence_band_top_percent": {"I 5p": 62, "Sn 5s": 30, "Sn 5p": 5, "the rest": 2}, "shares_within_0.3_eV_of_the_conduction_band_bottom_percent": {"Sn 5p": 73, "I 5p": 11, "Tl 6p": 3, "the rest": 13}, "shares_of_the_highest_filled_state_percent": {"I 5p": 65, "Sn 5s": 33, "the rest": 1}, "shares_of_the_lowest_empty_state_percent": {"Sn 5p": 79, "I 5p": 9, "Tl 6p": 1, "the rest": 11}}, "structure": {"cell": {"a": 8.088, "c": 21.996}, "sites": [["Na", "3a", 0, 0, 0], ["Tl", "3a", 0, 0, 0.4926], ["Sn", "3a", 0, 0, 0.1909], ["Sn", "3a", 0, 0, 0.6853], ["I", "9b", 0.0155, 0.3331, 0.266], ["I", "9b", 0.0552, 0.7139, 0.7626]], "relaxed_in": "r²SCAN+rVV10", "starting_structure": "a calculated one from the Alexandria database"}, "ground_state": {"method": "r²SCAN+rVV10", "program": "our DFT code", "energy_above_hull_meV_per_atom": 45, "magnetic_order": "none"}, "notes_on_the_results": {"notes": ["Part of Tl 6p lies far down, among the s bands, which pull its lower mark down to −12.9 eV, and can pull its centre too, which comes out at −4.44 eV, so neither is given as a value.", "Part of Sn 5p lies far down, among the s bands, which pull its lower mark down to −12.1 eV, and can pull its centre too, which comes out at −4.36 eV, so neither is given as a value."]}, "run_times": {"this_property": ["Our DFT code, r²SCAN+rVV10 single point with density of states (10 atoms, 4×4×4 k-mesh, 9×9×9 k-mesh for the density of states): 1.9 min on 16 vCPUs (Intel Xeon)."]}}